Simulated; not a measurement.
{"property": "capture of carriers at a defect's level", "host": "wurtzite BeO", "formula": "BeO", "space_group": "P6_3mc", "defect": "B on a site of Be", "symbol": "B_Be", "level": "(-1/-2)", "series": ["Capture at the levels of B_Be in wurtzite BeO", "Capture at the (-1/-2) level of B_Be in wurtzite BeO, alone and with a neighbouring defect", "Capture at the (-1/-2) level of defects on a site of Be in wurtzite BeO", "Capture at the (-1/-2) level of B on a cation's site, in several hosts"], "method": "Every value is calculated by DFT, and not measured, in our plane-wave PAW DFT code. Each is under its method's name: the screened hybrid HSE06; DD-r²SCAN, which is r²SCAN with a share of 1/ε∞ = 0.338 of unscreened exact exchange; the middle-range hybrid HISS; or plain r²SCAN, whose gap is too narrow. The cell has 224 sites, on r²SCAN's lattice, with one mean-value k-point and smooth cutoffs centred on 510 eV (HSE06 and HISS) and 540 eV (DD-r²SCAN and r²SCAN). Each charge's start came from a search of many sites, shapes and spins in r²SCAN and HSE06, on an earlier build. HSE06 relaxed those starts. To find two states that a downhill path joins, one charge's structure is then given the other charge and relaxed. Each method relaxed both states at those spins, and followed each along the line through the minima, with closed shells kept unpolarised. Lower electronic states were searched for at both minima's structures, and not at the other points. The points take a looser SCF tolerance than the default, which moved a test's energy by under 0.2 meV. Where the carrier leaves its orbital on the defect, the difference of the two curves is extended as a straight line. Levels have Kumagai and Oba's correction (Phys. Rev. B 89, 195205), and count from that method's own band edges. The ions beyond the cell are added, as a second vibration that a point charge displaces, to the relaxation energies, Huang–Rhys factors, light, barriers and cross-sections. Cross-sections follow Alkauskas, Yan and Van de Walle (Phys. Rev. B 90, 075202), on each method's anharmonic curves. All take HSE06's electron–phonon coupling with the bands within 26 meV of the edge, uncorrected for the cell's charge, and a point charge's Sommerfeld factor at HSE06's harmonic mean mass. That analysis is by our own code. There is no spin–orbit coupling, dispersion term, vibrational entropy or narrowing of the gap by vibrations.", "lab_check": {"result": "This kind missed most of the marks that were set before it was compared with measurements. Only its levels passed. The figures are HSE06's, mostly for Si, Ge and GaN, and no gate oxide or silicon nitride was checked.", "levels": "Passed in HSE06 and DD-r²SCAN, and missed in the other two. 55 of 57 were found, and missed by 0.13 eV on average (10% of the gap), and by up to 0.67. DD-r²SCAN's missed by 0.13, HISS's by 0.18 and r²SCAN's by 0.28. Differences within a host missed by 0.14 eV, which is 90% of their mean size, though those over 0.2 eV had the right sign in 93% of pairs. The only three in oxides (Ga₂O₃ and ZnO) were all about 0.4 eV too shallow (34 to 71% of their depth). HSE06's gaps of GaN and AlN are 8% too narrow, and the other hybrids' 5 to 16% too wide. Oxides' gaps may be further off.", "relaxation_energies": "Missed. 20 were too large by 0.17 eV on average (53% of the measured mean), as an offset and not a factor, and the other hybrids' were larger still. In GaN about 0.07 eV of that comes from how the measured ones are defined. Changes within a host were good to 28%, and those over 0.1 eV had the right sign in 96% of pairs. Ten phonon energies were 37% too low, largely as they leave out the ions beyond the cell.", "light": "Missed. All 16 energies were too low, by 0.45 eV on average (17%; DD-r²SCAN's missed by 12% and HISS's by 11%) and by up to 1.3 in ZnO, though changes over 0.2 eV within a host all had the right sign. Ten widths in GaN were within 11% on average, but their order was unreliable.", "cross_sections": "Missed badly. 30 of 44 got a value. The 16 that release under three times their relaxation energy were off by a median factor of 10, and by up to 10⁵. The other 14 were off by a median factor of about 6,000, and by up to 10¹⁰ or more, nearly all too low, as were all 7 at attractive centres.", "barriers": "Missed. The cross-sections' own had a value for only 11, which missed by 0.02 eV on average, or as much as their size. Of the 16 classical barriers on the curves, 8 were under 0.1 eV, and the rest were 0.12 to 2.3 eV. So a high barrier or a small cross-section here doesn't show that the real capture is slow."}, "known_error": "A random sample, of 69 levels of 25 defects, was repeated in HSE06 in a cell about twice as large, at one k-point. In gaps over 2 eV the levels moved by 0.3% of the gap on average, the relaxation energies by 1.5% of their mean and the barriers by 5% of theirs. In narrower gaps those were 1.3%, 7% and 27%, the last mostly in a few cases. Cross-sections typically moved under twofold, but at worst by over 10⁵ (in Ge). By the later, fuller set of those repeats, about one in nine distances between the minima, and one in seven Huang–Rhys factors, moved by 10% or more. Searching 26 crossings in all coordinates changed their barriers by about 20% of their mean, and lowered 5 by over 0.1 eV. In a small cell, VASP's HSE06 repeated 172 sums of the two relaxation energies to 0.3% of their mean in the wider gaps, and to 0.5% in the narrower. In one more it ended in another electronic state, and was 55% higher. A barrier that rests on an extended curve is rough. Searching 61 defects again, with three times the random moves, found a lower state at 7 of their 183 stable charges (4%).", "definitions": "Q is the mass-weighted distance along the straight line from the higher charge's minimum (x = 0) to the lower's (x = 1). A charge's relaxation energy is its energy at the other's structure above its own minimum. Its phonon energy is from the cell's curvature along Q about that minimum, and its Huang–Rhys factor counts the phonons in its relaxation. A barrier on the curves is the least classical energy at which the two states meet, with the carrier at its band's edge. Tunnelling or a crossing off the line can make a real activation energy far lower, and a repulsive centre's field adds to it. Marcus's is (released − λ)²/4λ, for the mean relaxation energy λ, where the two are within twofold. A capture is inverted if it releases more than the final charge's relaxation energy. Light's energies are vertical ones, between the level and that band's edge. They're given where they lie in the gap and both charges keep the carrier on the defect, and don't show that it glows. A width is at half height, for a Gaussian. It takes one vibration along the line for all those in the cell, and so is narrower than they would give wherever soft and stiff ones both take part. A cross-section is for direct capture by many phonons alone, into one final structure, and is the coefficient over √(3kT/m), with the density-of-states mass. It leaves out capture through excited or hydrogen-like states, other vibrations, Auger capture and light, so a real one can be far larger. The carrier is taken to be in its band, though many oxides trap holes by themselves. A host's atom between the sites, with an empty site beside it, has sometimes just swung aside by about 1 Å, with its bonds whole. A small v is a vacancy.", "notes_with_values_in_HSE06_unless_they_name_another_method": ["Some of these results are doubtful; see the notes after them."], "band_gap_eV": {"HSE06": 9.56, "DD-r²SCAN": 11.71, "HISS": 10.84, "r²SCAN": 8.56}, "level_above_valence_band_eV": {"HSE06": 8.8, "DD-r²SCAN": 9.93, "HISS": 9.54, "r²SCAN": 7.94}, "distance_between_the_minima_u½Å": {"HSE06": 3.93, "DD-r²SCAN": 3.99, "HISS": 3.96, "r²SCAN": 3.9}, "longest_move_of_an_atom_Å": {"HSE06": 0.6, "DD-r²SCAN": 0.61, "HISS": 0.6, "r²SCAN": 0.6}, "part_of_each_relaxation_energy_from_ions_beyond_the_cell_eV": 0.35, "states": [{"charge": -1, "net_spin_μB": 0, "structure_in_HSE06": "One B lies 0.78 Å from a 4-fold site of Be, with 3 O at 1.53 to 1.55 Å and 2 Be at 1.84 Å. Of the host's other atoms, these have drawn together: Be–Be from 2.69 to 2.09 Å.", "relaxation_energy_eV": {"HSE06": 2.61, "DD-r²SCAN": 2.67, "HISS": 2.73, "r²SCAN": 2.55}, "phonon_energy_meV": {"HSE06": 61, "DD-r²SCAN": 61, "HISS": 62, "r²SCAN": 59}, "Huang_Rhys_factor": {"HSE06": 40.0, "DD-r²SCAN": 41.0, "HISS": 41.0, "r²SCAN": 40.0}}, {"charge": -2, "net_spin_μB": 1, "structure_in_HSE06": "One B lies between the sites, with 2 O at 1.41 to 1.60 Å and 3 Be at 1.81 to 1.98 Å. A 4-fold site of Be is empty, 1.03 Å from the B. Of the host's other atoms, these have drawn together: Be–Be from 2.69 to 2.13 Å. Of the host's other atoms, these have drawn apart: O–Be from 1.64 to 2.43 Å and O–Be from 1.64 to 2.42 Å.", "relaxation_is_a_rough_one_from_an_extended_curve_in": "HSE06, DD-r²SCAN, HISS and r²SCAN", "relaxation_energy_eV": {"HSE06": 3.92, "DD-r²SCAN": 4.46, "HISS": 4.34, "r²SCAN": 3.78}, "phonon_energy_meV": {"HSE06": 53, "DD-r²SCAN": 55, "HISS": 55, "r²SCAN": 53}, "Huang_Rhys_factor": {"HSE06": 69.0, "DD-r²SCAN": 78.0, "HISS": 75.0, "r²SCAN": 67.0}}], "electron_capture": {"reaction": "B_Be(-1) + e⁻ → B_Be(-2)", "centre": "repulsive", "energy_released_eV": {"HSE06": 0.76, "DD-r²SCAN": 1.78, "HISS": 1.3, "r²SCAN": 0.62}, "Marcus's_barrier_eV": {"HSE06": 0.48, "DD-r²SCAN": 0.22, "HISS": 0.35, "r²SCAN": 0.51}, "absorbed_light_that_frees_the_carrier_eV": {"HSE06": 3.37, "DD-r²SCAN": 4.45, "HISS": 4.04, "r²SCAN": 3.16}, "direct_multiphonon_cross_section_at_300_K_cm²": {"HSE06": "under 1e-24", "DD-r²SCAN": "under 1e-24", "HISS": "under 1e-24", "r²SCAN": "under 1e-24"}, "in_HSE06": {"coupling_eV_per_u½Å": 0.029, "coupling_taken_at": "B_Be(-2)", "Sommerfeld_factor_at_300_K": 0.00054}}, "hole_capture": {"reaction": "B_Be(-2) + h⁺ → B_Be(-1)", "centre": "attractive", "energy_released_eV": {"HSE06": 8.8, "DD-r²SCAN": 9.93, "HISS": 9.54, "r²SCAN": 7.94}, "barrier_on_the_curves_eV": {"HSE06": "over 2.5", "DD-r²SCAN": "over 2.5", "HISS": "over 2.5", "r²SCAN": "over 2.5"}, "Marcus's_barrier_eV": {"HSE06": 2.35, "DD-r²SCAN": "over 2.5", "HISS": "over 2.5", "r²SCAN": 1.8}, "emitted_light_eV": {"HSE06": 6.19, "DD-r²SCAN": 7.26, "HISS": 6.81, "r²SCAN": 5.39}, "its_width_at_0_K_eV": {"HSE06": 0.74, "DD-r²SCAN": 0.75, "HISS": 0.76, "r²SCAN": 0.74}, "doubts_on_the_cross_section": "In HSE06 the capture releases over three times its relaxation energy, where one vibration gives far too little, and other routes usually take over. An attractive centre often captures much faster through its hydrogen-like states.", "direct_multiphonon_cross_section_at_300_K_cm²": {"HSE06": "under 1e-24", "DD-r²SCAN": "under 1e-24", "HISS": "under 1e-24", "r²SCAN": "under 1e-24"}, "in_HSE06": {"coupling_eV_per_u½Å": 0.011, "coupling_taken_at": "B_Be(-2)", "Sommerfeld_factor_at_300_K": 44.0}}, "agreement_between_methods": {"the_level_lies": {"in the gap's upper half": "HSE06, DD-r²SCAN, HISS and r²SCAN"}, "the_lower_barrier_on_the_curves_is": {"the electron's": "HSE06, DD-r²SCAN, HISS and r²SCAN"}, "the_electron's_capture_is": {"not inverted": "HSE06, DD-r²SCAN, HISS and r²SCAN"}, "the_hole's_capture_is": {"inverted": "HSE06, DD-r²SCAN, HISS and r²SCAN"}, "range_of_λ_among_the_hybrids_as_percent_of_its_mean": 9}, "atoms_in_HSE06": {"orbital_that_takes_the_carrier": "By Löwdin's projections at x = 0.4 and one k-point, which can make like atoms differ, it has 46% on B1 (mostly p), 10% on O2 (mostly p), 6% on Be3 (mostly p) and 5% on Be2 (mostly p), and 2% on the half of the atoms that is furthest from the defect.", "bonds_and_near_distances_that_change_most_Å_from_-1_to_-2": ["O2–B1 1.525 → 2.416", "O1–Be2 1.799 → 2.429", "O5–Be1 1.955 → 2.422", "Be3–B1 2.428 → 1.981", "O2–Be1 1.798 → 1.559", "Be2–O4 1.953 → 1.722"], "columns": "atom | place at x = 0, in Å from the defect's middle | move to x = 1, in Å | moments at x = 0 and 1, in μB | Bader charges likewise", "nearest_atoms": ["B1 | 0.00 0.00 0.00 | -0.27 0.52 0.12 | 0.00 0.37 | 0.85 0.12", "O1 | -0.76 1.08 -0.77 | -0.37 -0.12 -0.14 | 0.00 0.10 | -1.71 -1.73", "O2 | 0.55 -1.20 -0.77 | 0.35 -0.15 -0.11 | 0.00 0.06 | -1.71 -1.72", "O3 | -0.61 -0.35 1.38 | -0.07 0.05 0.05 | 0.00 0.06 | -1.72 -1.73", "Be1 | 1.84 -0.14 -0.08 | -0.34 0.03 -0.04 | 0.00 0.06 | 1.72 1.71", "Be2 | 0.79 1.66 -0.08 | 0.09 0.26 0.14 | 0.00 0.06 | 1.72 1.70", "Be3 | -0.63 1.21 2.01 | 0.04 0.09 -0.10 | 0.00 0.07 | 1.75 1.74", "O4 | 0.70 3.50 -0.72 | 0.00 -0.04 0.05 | 0.00 0.01 | -1.74 -1.75", "O5 | 3.38 -1.15 -0.73 | 0.16 -0.08 -0.05 | 0.00 0.00 | -1.74 -1.73"]}, "curves_in_HSE06": {"columns": "x | Q in u½Å | the cell's energy in eV above its own minimum, of B_Be(-1) | of B_Be(-2). Brackets mark a point that the curve leaves out, as one charge's electrons are changing their state there or before it, and a dash one that wasn't obtained.", "points": ["-0.44 | -1.74 | 2.665 | (4.388)", "-0.35 | -1.39 | 1.449 | (3.180)", "-0.25 | -0.99 | 0.621 | (2.359)", "-0.20 | -0.77 | 0.339 | (2.080)", "0.00 | 0.00 | 0.000 | (1.747)", "0.20 | 0.79 | 0.174 | (1.911)", "0.40 | 1.57 | 0.513 | 1.592", "0.60 | 2.36 | 0.932 | 0.772", "0.80 | 3.15 | 1.488 | 0.203", "1.00 | 3.93 | 2.259 | 0.000", "1.17 | 4.59 | 3.111 | 0.152", "1.33 | 5.23 | 4.151 | 0.607", "1.50 | 5.90 | 5.448 | 1.406", "1.67 | 6.58 | 7.053 | 2.603"]}, "host_crystal": {"primitive_cell_Å": ["2.6907 0.0000 0.0000", "-1.3454 2.3303 0.0000", "0.0000 0.0000 4.3706"], "supercell_matrix": [[-3, -5, 1], [-5, -3, -1], [4, 1, -2]], "nearest_image_Å": 12.5, "means_over_directions_in_r²SCAN": {"optical_permittivity": 2.96, "static_permittivity": 6.98, "mean_longitudinal_optical_phonon_meV": 137}, "masses_of_one_band_and_valley_in_HSE06": {"electron": {"density_of_states": 0.57, "harmonic_mean": 0.57}, "hole": {"density_of_states": 1.5, "harmonic_mean": 0.88}}}, "notes_on_the_results": {"notes_with_values_in_HSE06_unless_they_name_another_method": ["In B_Be(-2), B has left its site.", "B_Be(-2) is never the lowest charge (a negative U), by at least 0.43 eV: -1 and -3 are equal at 8.37 eV from the valence band's edge.", "In DD-r²SCAN and HISS an atom moves by over 0.6 Å, so one straight vibration describes the change only roughly."]}, "run_times": ["HSE06 relaxation and search for lower electronic states in our DFT code, 3 runs (224 atoms): 19 to 26 s each on one H100.", "HSE06 in our DFT code: both charges' relaxations, the points of both curves, and the searches for lower electronic states (224 atoms): 136 s on one H100.", "HSE06 relaxation of the perfect supercell, and band edges in the primitive cell, in our DFT code (224 atoms): 22 s on one H100.", "HSE06 electron–phonon couplings with the band edges in our DFT code (224 atoms): 62 s on one H100.", "DD-r²SCAN in our DFT code: both charges' relaxations, the points of both curves, and the searches for lower electronic states (224 atoms): 281 s on one H100.", "DD-r²SCAN relaxation of the perfect supercell, and band edges in the primitive cell, in our DFT code (224 atoms): 14 s on one H100.", "HISS in our DFT code: both charges' relaxations, the points of both curves, and the searches for lower electronic states (224 atoms): 187 s on one H100.", "HISS relaxation of the perfect supercell, and band edges in the primitive cell, in our DFT code (224 atoms): 36 s on one H100.", "r²SCAN in our DFT code: both charges' relaxations, the points of both curves, and the searches for lower electronic states (224 atoms): 659 s on 32 vCPUs (Intel Xeon 6975P-C).", "r²SCAN relaxation of the perfect supercell, and band edges in the primitive cell, in our DFT code (224 atoms): 10 s on 32 vCPUs (AMD EPYC)."]}